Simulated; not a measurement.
{"formula": "Sr2MnPt4Ge3", "space_group": "P-4m2", "property": "electric field gradients and quadrupole couplings", "method": {"name": "r²SCAN", "program": "dft", "known_error": "These runs use the DFT code's usual PAW data, as the ground state did."}, "notes": ["The gradients are for atoms at rest. Vzz is the tensor's principal value of largest size. A coupling is the size of eQVzz/h, for the isotope's tabulated quadrupole moment Q (Stone, IAEA, INDC(NDS)-0833, 2021). A site's number counts its element's sites in the structure's order.", "Spin–orbit coupling is left out, which can move the gradients at and beside Pt. In our tests it moved some heavy elements' by next to nothing, and Bi's in Bi₂Se₃ by over half.", "The gradients are those of the magnetic state, whose order, uneven filling of the orbitals or slight distortion can give a site a gradient or an asymmetry that the structure's symmetry forbids. Where it makes a site's atoms differ, the largest is given. An NQR line leaves out the hyperfine field of that order, which would split it.", "The remaining notes are on the crystal's structure and ground state.", "r²SCAN can give a metal moments that are too large, or that the real one lacks, and can choose the wrong order."], "caution": "Some of these results are doubtful; see the notes after them.", "structure": {"cell": {"a": 4.392, "c": 10.221}, "sites": [["Sr", "2g", 0, 0.5, 0.2516], ["Mn", "1a", 0, 0, 0], ["Pt", "1c", 0.5, 0.5, 0.5], ["Pt", "1d", 0, 0, 0.5], ["Pt", "2g", 0, 0.5, 0.8699], ["Ge", "1b", 0.5, 0.5, 0], ["Ge", "2g", 0, 0.5, 0.6258]], "relaxed_in": "r²SCAN", "starting_structure": "a calculated one from the Alexandria database"}, "values": {"sites": {"Sr": {"Vzz_1e21_V_per_m2": 1.32, "asymmetry": 0.37, "isotope": "87Sr", "quadrupole_coupling_size_MHz": 9.74, "highest_NQR_line_MHz": 1.61}, "Mn": {"Vzz_1e21_V_per_m2": 3.49, "asymmetry": 0.0, "isotope": "55Mn", "quadrupole_coupling_size_MHz": 27.8, "highest_NQR_line_MHz": 8.35}, "Pt1": {"Vzz_1e21_V_per_m2": 9.95, "asymmetry": 0.0, "Vzz_axis": "along c"}, "Pt2": {"Vzz_1e21_V_per_m2": 8.89, "asymmetry": 0.0, "Vzz_axis": "along c"}, "Pt3": {"Vzz_1e21_V_per_m2": 23.7, "asymmetry": 0.45, "Vzz_axis": "at right angles to c"}, "Ge1": {"Vzz_1e21_V_per_m2": -2.18, "asymmetry": 0.0, "isotope": "73Ge", "quadrupole_coupling_size_MHz": 10.4, "highest_NQR_line_MHz": 1.73}, "Ge2": {"Vzz_1e21_V_per_m2": -2.5, "asymmetry": 0.38, "isotope": "73Ge", "quadrupole_coupling_size_MHz": 11.8, "highest_NQR_line_MHz": 1.95}}}, "ground_state": {"method": "r²SCAN", "program": "dft", "energy_above_hull_meV_per_atom": 42, "magnetic_order": "antiferromagnetic"}, "notes_on_the_results": {"notes": ["At Pt1, a coarser mesh of k-points changes the gradient by 6%.", "By Löwdin's projections in the DFT code, Pt1's d orbitals hold 9.02 electrons, and dxy + dx²−y² − (dxz + dyz)/2 − dz² is −0.06, with z along the axis of Vzz; Pt2's d orbitals hold 9.03 electrons, and dxy + dx²−y² − (dxz + dyz)/2 − dz² is −0.04, with z along the axis of Vzz; Pt3's d orbitals hold 9.05 electrons, and dxy + dx²−y² − (dxz + dyz)/2 − dz² is −0.04, with z along the axis of Vzz. These counts move charge from anions to cations, so they compare only between sites with like neighbours, and to about 0.03 electron. A positive imbalance makes Vzz more positive, but uneven p orbitals, which aren't counted, often outweigh it.", "The gradient at Pt1, Pt2 and Pt3 is what is left of large parts that cancel.", "At Sr, Mn, Ge1 and Ge2, a coarser mesh of k-points may change the gradient by up to a quarter, or by 0.04 × 10²¹ V/m² where it is small.", "We haven't compared a gradient at Pt1, Pt2 and Pt3 with measurement, so the known error doesn't cover it."]}, "run_times": {"this_property": ["r²SCAN single point with electric field gradients (20 atoms, 512 k-points, spin-polarised): 1.8 min on 16 vCPUs (AMD EPYC).", "r²SCAN single point with electric field gradients on a coarser k-mesh as a check (20 atoms, 243 k-points, spin-polarised): 6.6 min on 4 vCPUs (Intel Xeon).", "r²SCAN single point (20 atoms, 243 k-points, spin-polarised): 48 s on 16 vCPUs (AMD EPYC).", "Together these used 68 vCPU-minutes."]}}